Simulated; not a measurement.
{"guest": "Ga", "face": "ScSi(010)", "about": "Ga in place of Sc, from the face inwards. That bears on whether it gathers at the face of a growing film of ScSi, or is buried in it. The face was cut from the crystal with a = 3.98, b = 9.87, c = 3.66 Å, with Sc outermost.", "method": "Plane-wave PAW DFT in VASP 6.6.1, with its usual datasets at 450 eV. rev-vdW-DF2 made the structures, from the proposals of the learned potential PET-MAD. RPBE, BEEF-vdW and r²SCAN+rVV10 are single points on those, with all lengths scaled to each one's own lattice. The face is an ideal one, in a small cell with no other defect, and energies are electronic unless they say otherwise. The slab is Sc24Si24, 12.5 Å thick with its lowest 16 atoms held, in a cell of 0.58 nm² by 26.1 Å. Its k-mesh is 3×3 for structures and 4×4 shifted for energies, which are extrapolated from a Gaussian smearing of 0.2 eV, and have a dipole correction. The slab's runs have no spin, and each state was tested for a magnet from one start in rev-vdW-DF2. Against rev-vdW-DF2's, lengths are +1.2% in RPBE, +0.1% in BEEF-vdW, +0.2% in r²SCAN+rVV10. The guest is counted from GaH3 less 3/2 H2, in the gas, and the atom that it replaces from solid Sc, which needn't be in equilibrium with this compound.", "search": "One Sc atom was replaced in each of 3 of its planes. At each site, PET-MAD relaxed 32 starts up to 1.5 Å off the site, and DFT the lowest one or two that stayed within 2.4 Å of it and left the other atoms on theirs. Any structure in which whole planes of the film had slid was set aside, even if lower, since these values are for the unfaulted film. The guest may be lower between the atoms, on top of the face, or where a neighbour has filled the site, none of which is sought here, and nor is any barrier.", "known_errors": ["Our check against measurements, mostly quoted ones, had only lone atoms in pure metals, with no halogen and only two on a lattice site. It added the interstitials' zero-point energies. For the deepest H's energy against the enthalpy of solution in the bulk, in 14 cases (H), rev-vdW-DF2 was off by a mean 0.11 eV (24% of their mean size), and by 21% in the changes between them, which met our mark. The first figure is 42% in RPBE, 52% in BEEF-vdW and 23% in r²SCAN+rVV10. For the face's state against the deepest, beside the enthalpy of segregation, in 15 cases (C, S, Si and H), rev-vdW-DF2 was off by a mean 0.29 eV (23% of their mean size), and by 56% in the changes between them, which missed our mark. The first figure is 25% in RPBE, 25% in BEEF-vdW and 30% in r²SCAN+rVV10. Those on a lattice site were off by 0.70 eV (50%) and 0.75 eV (79%), against measurements that we had marked beforehand as weak.", "In random samples, the differences between a case's states and tops moved by a mean 0.01 eV (1% of their mean size) and at most 0.10 eV, in 174 cases, with two more k-points each way in rev-vdW-DF2. Lone atoms' formation energies then moved by a mean 0.01 eV (1% of their mean size) and at most 0.14 eV, in 171 cases. The Bader charges' grid wasn't tested.", "Our DFT code, a second code with its own datasets, differed on the energies between states and tops by a mean 0.02 eV (1% of their mean size) and at most 0.14 eV, in 122 cases, and in r²SCAN+rVV10 by a mean 0.02 eV (1% of their mean size) and at most 0.15 eV, in 122 cases. It didn't repeat the formation energies.", "On lattice sites, a larger slab moved those differences in rev-vdW-DF2 by a mean 0.11 eV (13% of their mean size) and at most 0.53 eV, in 18 cases, and the formation energies by a mean 0.09 eV (5% of their mean size) and at most 0.59 eV, in 20 cases.", "Between the atoms, a larger slab moved those differences in rev-vdW-DF2 by a mean 0.08 eV (4% of their mean size) and at most 0.37 eV, in 9 cases, and the formation energies by a mean 0.05 eV (4% of their mean size) and at most 0.20 eV, in 9 cases.", "With three times the starts, on the same potential, 1 of 119 states and 1 of 15 tops were new or over 0.05 eV lower."], "sites": [{"site_under_the_outermost_atoms_Å": 0.0, "the_guest_lies": "in the site", "formation_energy_eV": {"rev-vdW-DF2": 0.34, "RPBE": 0.52, "BEEF-vdW": 0.42, "r²SCAN+rVV10": 0.63, "range": "0.29 eV, 61% of their mean size", "signs": "agree"}, "energy_over_that_at_4.8_Å_eV": {"rev-vdW-DF2": -1.02, "RPBE": -1.05, "BEEF-vdW": -1.06, "r²SCAN+rVV10": -0.98, "range": "0.08 eV, 8% of their mean size", "signs": "agree"}, "in_rev-vdW-DF2": {"move_off_the_site_Å": 0.33, "height_over_the_clean_face's_outermost_atoms_Å": 0.33, "nearest_neighbours_Å": {"Si": [2.83, 2.83, 2.83, 2.83, 3.1, 3.11], "Sc": [3.44, 3.44]}, "bader_charge_e": 0.14, "largest_move_of_a_film_atom_Å": 0.05, "it_and_its_neighbours_Å": "Ga 0.00 0.00 0.33; Si -2.00 1.84 -0.44; Si -2.00 -1.84 -0.44; Si 2.00 1.84 -0.44; Si 2.00 -1.84 -0.44; Si -2.00 0.00 -2.05; Si 2.00 0.00 -2.05; Sc 0.00 1.79 -2.60; Sc 0.00 -1.80 -2.60"}}, {"site_under_the_outermost_atoms_Å": 2.6, "the_guest_lies": "in the site", "formation_energy_eV": {"rev-vdW-DF2": 1.3, "RPBE": 1.48, "BEEF-vdW": 1.42, "r²SCAN+rVV10": 1.55, "range": "0.25 eV, 17% of their mean size", "signs": "agree"}, "energy_over_that_at_4.8_Å_eV": {"rev-vdW-DF2": -0.06, "RPBE": -0.09, "BEEF-vdW": -0.05, "r²SCAN+rVV10": -0.06, "range": "0.04 eV, of values near zero", "signs": "agree"}, "in_rev-vdW-DF2": {"move_off_the_site_Å": 0.22, "height_over_the_clean_face's_outermost_atoms_Å": -2.84, "nearest_neighbours_Å": {"Si": [2.64, 2.82, 2.83, 2.83, 2.84], "Sc": [3.22]}, "bader_charge_e": 0.05, "largest_move_of_a_film_atom_Å": 0.16, "it_and_its_neighbours_Å": "Ga 0.00 0.00 -2.84; Si 0.00 0.00 -5.48; Si 2.01 -1.81 -2.05; Si -2.02 -1.81 -2.05; Si 2.01 1.83 -2.04; Si -2.02 1.83 -2.04; Sc 0.00 -1.73 -0.13"}}, {"site_under_the_outermost_atoms_Å": 4.8, "the_guest_lies": "in the site", "formation_energy_eV": {"rev-vdW-DF2": 1.36, "RPBE": 1.57, "BEEF-vdW": 1.47, "r²SCAN+rVV10": 1.61, "range": "0.25 eV, 17% of their mean size", "signs": "agree"}, "in_rev-vdW-DF2": {"move_off_the_site_Å": 0.22, "height_over_the_clean_face's_outermost_atoms_Å": -4.6, "nearest_neighbours_Å": {"Si": [2.62, 2.81, 2.81, 2.83, 2.83, 3.17, 3.17]}, "bader_charge_e": 0.09, "largest_move_of_a_film_atom_Å": 0.1, "it_and_its_neighbours_Å": "Ga 0.00 0.00 -4.60; Si 0.00 0.01 -1.98; Si -1.99 -1.81 -5.42; Si 1.99 -1.81 -5.42; Si -1.99 1.83 -5.42; Si 1.99 1.83 -5.42; Si -2.02 0.01 -7.04; Si 2.02 0.01 -7.04"}}], "doubts": ["Some of these results are doubtful; see the notes after them."], "notes_on_the_results": {"doubts": ["The state at 0.0 Å may be a magnet, as its test with spin gave no usable energy.", "The state at 2.6 Å may be a magnet, as its test with spin gave no usable energy.", "The state at 4.8 Å may be a magnet, as its test with spin gave no usable energy."]}, "run_times": ["rev-vdW-DF2 single points on a crystal at several volumes in VASP, 2 runs (2 to 4 atoms): 442 to 665 s each on 16 vCPUs (AMD EPYC).", "RPBE single points on a crystal at several volumes in VASP, 2 runs (2 to 4 atoms): 56 to 237 s each on 16 vCPUs (AMD EPYC).", "BEEF-vdW single points on a crystal at several volumes in VASP, 2 runs (2 to 4 atoms): 589 to 801 s each on 16 vCPUs (AMD EPYC, Intel Xeon).", "r²SCAN+rVV10 single points on a crystal at several volumes in VASP, 2 runs (2 to 4 atoms): 231 to 716 s each on 16 vCPUs (AMD EPYC, Intel Xeon).", "a search with the learned potential PET-MAD, 4 runs (48 atoms): 35 to 44 s each on 16 vCPUs (AMD EPYC).", "rev-vdW-DF2 relaxation of a slab in VASP, with the learned potential PET-MAD choosing the steps, 5 runs (48 atoms): 479 to 877 s each on 16 vCPUs (AMD EPYC, Intel Xeon).", "rev-vdW-DF2 single point on a slab in VASP, with Bader's charges by critic2, 4 runs (48 atoms): 294 to 470 s each on 16 vCPUs (AMD EPYC, Intel Xeon).", "RPBE, BEEF-vdW and r²SCAN+rVV10 single points on a slab in VASP, 4 runs (48 atoms): 1,184 to 2,231 s each on 16 vCPUs (AMD EPYC, Intel Xeon).", "rev-vdW-DF2 test for spin in VASP, 4 runs (48 atoms): 921 to 1,937 s each on 16 vCPUs (AMD EPYC, Intel Xeon).", "rev-vdW-DF2 relaxation of a molecule, and its single points in four functionals, in VASP, 2 runs (2 to 4 atoms): 132 to 321 s each on 16 vCPUs (AMD EPYC)."]}